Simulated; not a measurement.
{"formula": "Ti4Rh2Zn3", "space_group": "C2/m", "property": "plasma frequency and Fermi velocity", "method": {"name": "r²SCAN", "program": "The DFT code and BoltzTraP2 26.3.1", "known_error": "In our tests on 28 metals, its plasma frequencies missed the measured ones by 13% in the median and were mostly too high, most of all in the magnets Fe and FeSn, at 1.7 and 2.6 times the measured."}, "notes": ["BoltzTraP2 interpolated the bands from 1528 irreducible k-points. The sums over the Fermi surface are at 300 K, without spin–orbit coupling. The plasma frequency is Drude's, unscreened. All electrons are taken to have one mean free path λ, which isn't calculated. Correlations that make electrons heavier are left out.", "These are the figures of the magnetic order that is given, and can change much with that order."], "caution": "The crystal's structure or ground state is in some doubt; see the notes after the results.", "values": {"plasma_frequency_eV": 2.11, "rms_fermi_velocity_1e5_m_per_s": 2.12, "resistivity_times_mean_free_path_1e-16_ohm_m2": 25.7, "lowest_plasma_frequency_eV": 1.74, "highest_plasma_frequency_eV": 2.54, "resistivity_times_mean_free_path_along_best_axis_1e-16_ohm_m2": 18.3, "resistivity_times_mean_free_path_along_worst_axis_1e-16_ohm_m2": 35.6}, "structure": {"cell": {"a": 13.088, "b": 4.358, "c": 5.129, "beta": 112.33}, "sites": [["Ti", "4i", 0.2247, 0, 0.1516], ["Ti", "4i", 0.4457, 0, 0.2179], ["Rh", "4i", 0.3467, 0, 0.7017], ["Zn", "2a", 0, 0, 0], ["Zn", "4i", 0.1181, 0, 0.5674]], "relaxed_in": "r²SCAN", "starting_structure": "a calculated one from the Alexandria database"}, "ground_state": {"method": "r²SCAN", "program": "dft", "energy_above_hull_meV_per_atom": 116, "magnetic_order": "antiferromagnetic"}, "notes_on_the_results": {"notes": ["The plasma frequency is 2.54 eV along b, 1.97 at 19° from the normal to the ab plane and 1.74 at 19° from a, with a root mean square of 2.11. On their own k-mesh, these sums have 0.57 states per eV and atom at the Fermi level.", "The resistivity times λ is 18.3 × 10⁻¹⁶ Ω m² along b, 29.4 at 14° from the normal to the ab plane and 35.6 at 14° from a, with a harmonic mean of 25.7.", "The remaining notes are on the crystal's structure and ground state.", "DFT often gives a metal weak moments that the real one lacks, so this one's may not be real."]}, "run_times": {"this_property": ["r²SCAN single point with band energies, 10 runs (18 atoms, 384 k-points, spin-polarised): from 28 s (bands at 85 k-points) to 1.9 min (bands at 510 k-points) on 16 vCPUs, summing to 13 min.", "BoltzTraP2, band interpolation and Boltzmann transport, 4 runs (18 atoms): from 5 s (18 bands, 85 irreducible k-points) to 16 s (20 bands, 1,528 irreducible k-points) on 4 vCPUs (AMD EPYC), summing to 33 s.", "Together these used 3.5 vCPU-hours."]}}